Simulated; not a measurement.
{"formula": "BaCa2Ag2", "space_group": "I4/mmm", "property": "plasma frequency and Fermi velocity", "method": {"name": "r²SCAN", "program": "The DFT code and BoltzTraP2 26.3.1", "known_error": "In our tests on 28 metals, its plasma frequencies missed the measured ones by 13% in the median and were mostly too high, most of all in the magnets Fe and FeSn, at 1.7 and 2.6 times the measured."}, "notes": ["BoltzTraP2 interpolated the bands from 420 irreducible k-points. The sums over the Fermi surface are at 300 K, without spin–orbit coupling. The plasma frequency is Drude's, unscreened. All electrons are taken to have one mean free path λ, which isn't calculated. Correlations that make electrons heavier are left out.", "These are the figures of the magnetic order that is given, and can change much with that order."], "structure": {"cell": {"a": 4.952, "c": 13.681}, "sites": [["Ba", "2a", 0, 0, 0], ["Ca", "4d", 0, 0.5, 0.25], ["Ag", "4e", 0, 0, 0.3962]], "relaxed_in": "r²SCAN", "starting_structure": "a calculated one from the Open Quantum Materials Database"}, "values": {"plasma_frequency_eV": 2.91, "rms_fermi_velocity_1e5_m_per_s": 4.74, "resistivity_times_mean_free_path_1e-16_ohm_m2": 29.0, "lowest_plasma_frequency_eV": 2.16, "highest_plasma_frequency_eV": 3.22, "resistivity_times_mean_free_path_along_best_axis_1e-16_ohm_m2": 23.8, "resistivity_times_mean_free_path_along_worst_axis_1e-16_ohm_m2": 51.3}, "ground_state": {"method": "r²SCAN", "program": "dft", "energy_above_hull_meV_per_atom": null, "magnetic_order": "antiferromagnetic"}, "notes_on_the_results": {"notes": ["The plasma frequency is 3.22 eV in the ab plane and 2.16 along c, with a root mean square of 2.91. On their own k-mesh, these sums have 0.48 states per eV and atom at the Fermi level.", "The resistivity times λ is 23.8 × 10⁻¹⁶ Ω m² in the ab plane and 51.3 along c, with a harmonic mean of 29.0.", "The remaining notes are on the crystal's structure and ground state.", "The spin density's absolute value adds up to 0.72 μB per formula unit, and the moments within atomic spheres, without their signs, to 0.09. Before it's relaxed, this state lies 3.2 meV per atom below the one without spin, and 2.5 on a finer k-mesh. Another pattern of the spins is too close in energy to rank, so the pattern is in doubt, and with it the bands near the Fermi level. DFT often gives a metal weak moments that the real one lacks, so this one's may not be real.", "The energy above the hull has no value, since the competing phases weren't searched for spins that no one atom holds, which could lower them too. The crystal's state without spin lies at least 67 meV per atom above the hull, by our list of measured and predicted phases in the same method, and perhaps much more."]}, "run_times": {"this_property": ["r²SCAN single point with band energies, 6 runs (10 atoms, 256 k-points, spin-polarised): from 1.9 min (bands at 72 k-points) to 3.2 min (bands at 320 k-points) on 4 vCPUs (Intel Xeon), summing to 15 min.", "r²SCAN single point with band energies (10 atoms, 256 k-points, bands at 420 k-points, spin-polarised): 42 s on 16 vCPUs (Intel Xeon).", "BoltzTraP2, band interpolation and Boltzmann transport, 4 runs (10 atoms, 16 bands): from 5 s (72 irreducible k-points) to 12 s (420 irreducible k-points) on 4 vCPUs, summing to 28 s.", "Together these used 72 vCPU-minutes."]}}